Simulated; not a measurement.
{"formula": "GeO2", "space_group": "P4_2/mnm", "property": "point defect", "of": {"defect": "Sb on Ge's site"}, "method": {"name": "r²SCAN supercell at one k-point, searched from several starting structures in PBEsol, relaxed in VASP, given its energies by single points in our DFT code, corrected for its size, and set against HSE06's band edges, with VASP's changes of energy in a larger supercell of 234 atoms", "program": "VASP 6.6.1 for the supercells' structures, with our DFT code for their energies, our DFT code for the band edges and the permittivity, and pydefect 0.10.1 for the correction", "known_error": "Twenty donors' levels were 0.15 eV from measured ones on average, but the seven deeper than 0.1 eV were 0.4 off and the worst 1.4; formation energies were 0.5 eV off for Schottky and Frenkel pairs, nearly all in halides, and a like calculation of neutral oxygen vacancies was 0.8 eV off; those tests had no larger supercell. All those tests but the oxygen vacancies' had VASP's energies for the supercells, and not our DFT code's. The cells weren't relaxed again in our DFT code, which would usually change the energies only slightly."}, "notes": ["Charges from +1 to −1 were calculated, in a supercell of 96 atoms whose images lie 10.5 Å apart. There, at one mean-value k-point, away from Γ, VASP relaxed nine defect structures with PBEsol, and then, with r²SCAN, the best at each charge that the defect held. A relaxation stops, often at its first step in the second functional, once it is predicted to gain under 4 meV more in the first or 8 meV in the second, and that gain is counted. One that runs out of steps may have up to 50 meV left. The size correction (after Kumagai and Oba) uses a static permittivity of 10.4 to 14.1 by axis.", "The remaining notes are on the crystal's structure and ground state.", "The gap in r²SCAN is typically 20 to 30% too narrow, by our tests."], "caution": "Some of these results are doubtful; see the notes after them.", "values": {"host_band_gap_eV": 3.73, "stable_charges": [1, 0], "further_charges_may_be_stable": true, "transition_levels": [{"charges": "+1/0", "above_valence_band_eV": 3.71, "below_conduction_band_eV": 0.02, "kind": "shallow donor"}], "formation_energy_with_fermi_level_at_valence_band_top_eV": {"+1": -1.95, "0": 1.77}, "formation_energy_with_fermi_level_in_mid_gap_eV": -0.08, "growth_for_these_energies": {"favours_the_defect": "most", "chemical_potentials_from_elements_at_0_K_eV": {"Sb": -0.57, "Ge": -1.53}, "in_equilibrium_with": ["solid SbO₂ from the Materials Project"]}}, "structure": {"cell": {"a": 4.411, "c": 2.87}, "sites": [["Ge", "2a", 0, 0, 0], ["O", "4f", 0.306, 0.306, 0]], "relaxed_in": "r²SCAN", "starting_structure": "a measured one from the Crystallography Open Database"}, "ground_state": {"method": "r²SCAN", "program": "our DFT code", "energy_above_hull_meV_per_atom": 0, "magnetic_order": "none"}, "notes_on_the_results": {"notes": ["Aligned by the mean electrostatic potential, HSE06's valence-band top lies 0.93 eV below r²SCAN's, and its conduction-band bottom 0.32 eV above r²SCAN's, whose gap is 2.48 eV with the supercell's settings. Unless it is said below, a deep level stays put while those edges move, so its depth changes by that edge's shift.", "The formation energies and levels are from single points in our DFT code with r²SCAN, at the same k-point, on the structures that VASP relaxed: the perfect cell's and the defect's at a charge of +1. The elements' energies are our DFT code's too, as the chemical potentials are. The structures, the spins, the orbitals that decide which states count, the band masses and the changes in the larger supercell are VASP's. So are r²SCAN's own gap and band edges above.", "With r²SCAN, VASP also relaxed the states that are stable or nearly so in a larger supercell, of 234 atoms whose images lie 13.5 Å apart, and corrected them likewise. That changed their energies by −0.04 eV at +1. The results include those changes, while the structures and any other state's energy are the first cell's. Counting from the valence-band top, the first cell alone gave (+1/0) shallow, about 0.022 eV from the conduction-band bottom by a hydrogen-like model.", "The level (+1/0) is shallow: no deeper state of its electron was found by a search that began in PBEsol, and a hydrogen-like model with a calculated band mass of 0.27 free-electron masses binds it by roughly 0.022 eV.", "At a charge of +1, it has 6 O at 1.95 Å, where Ge had 6 O at 1.88 to 1.91 Å.", "At a charge of −1 each of the search's usual starting structures that settled in PBEsol left the extra electrons in its conduction band, which lies too low, or just below it, in an orbital that reaches far from the defect. In the perfect supercell, the best of nine other k-points puts the lowest empty level 0.81 eV higher than the usual one does. So four distorted starting structures were relaxed again at that k-point, whose total energies can't be set against the usual one's. None gave a settled structure with those electrons localised below the usual k-point's conduction band. A DX centre isn't ruled out.", "O₂ is taken as no richer than at 1000 K and 1 bar, and all else is at 0 K. With the Fermi level less than 1.95 eV above the valence-band top its energy is below zero, so it would form until it had pushed the Fermi level back.", "Only the nearest neighbours are listed, so longer bonds may be left out. HSE06 often makes so wide a gap too narrow, by a few tenths of an eV or, in the widest, by over 2 eV, so levels may lie further from one edge or both than is given, and one just inside the true gap may be missed. The edges' error also passes into the formation energies of charged states, and of those with a shallow or localised carrier."]}, "run_times": {"this_property": ["Our DFT code, r²SCAN single point, 3 runs: from 4 s (6 atoms, 160 k-points) to 53 s (96 atoms, 1 k-point) on 4 vCPUs, summing to 82 s.", "Our DFT code, HSE06 single point (6 atoms, 200 k-points): 10 s on 16 vCPUs (AMD EPYC).", "Our DFT code, r²SCAN single point with band energies (6 atoms, 490 k-points, bands at 4 k-points): 6 s on 4 vCPUs (AMD EPYC).", "Our DFT code, r²SCAN DFPT Γ-point phonons, permittivity and Born charges with their ground state (6 atoms, 250 k-points, 250-point k-mesh for the density and further k-points of its own for the field's response): 24 s on 4 vCPUs (AMD EPYC).", "pydefect, finite-size charge corrections, 14 runs: 2 to 4 s each on 4 vCPUs (AMD EPYC), summing to 37 s.", "Its runs, timed or not, include those on the perfect crystal, and any on an element, but not those behind its hull of competing phases."]}}